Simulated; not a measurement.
{"formula": "Zn2SnO4", "space_group": "Imma", "property": "point defect", "of": {"defect": "Al on Zn's site", "site": ["Zn", "4c", 0.25, 0.25, 0.25]}, "method": {"name": "HSE06 supercell at one k-point, with the atoms held where r²SCAN left them after a search in PBEsol, and corrected for its size", "program": "VASP 6.6.1, with our DFT code for the band gap and the permittivities, and pydefect 0.10.1 for the correction", "known_error": "Twenty donors' levels were 0.13 eV from measured ones on average, but the eight deeper than 0.1 eV were 0.3 off and the worst 1.2."}, "notes": ["Charges from +1 to −1 were calculated, in a supercell of 84 atoms whose images lie 10.5 Å apart. There, at one mean-value k-point, away from Γ, VASP relaxed nine defect structures with PBEsol, and then, with r²SCAN, the best at each charge that the defect held. A relaxation stops, often at its first step in the second functional, once it is predicted to gain under 4 meV more in the first or 8 meV in the second, and that gain is counted. One that runs out of steps may have up to 50 meV left. The size correction (after Kumagai and Oba) uses a static permittivity of 10.7 to 11.2 by axis. Of two sites it is on the one that is lowest at a charge of +1, by 0.67 eV in PBEsol. Its other charges were started only there, and on another site its levels may differ.", "Only the nearest neighbours are listed, so longer bonds may be left out.", "The remaining notes are on the crystal's structure and ground state.", "The gap of an oxide of Zn, Cd, In or tetravalent Sn in r²SCAN is often half the real one."], "caution": "Some of these results are doubtful; see the notes after them.", "structure": {"cell": {"a": 5.996, "b": 6.236, "c": 8.672}, "sites": [["Zn", "4c", 0.25, 0.25, 0.25], ["Zn", "4e", 0, 0.25, 0.641], ["Sn", "4a", 0, 0, 0], ["O", "8h", 0, 0.0168, 0.2348], ["O", "8i", 0.2332, 0.25, 0.0008]], "relaxed_in": "r²SCAN", "starting_structure": "a calculated one from the Materials Project"}, "values": {"host_band_gap_eV": 2.82, "stable_charges": [1, 0], "further_charges_may_be_stable": true, "transition_levels": [{"charges": "+1/0", "above_valence_band_eV": 2.79, "below_conduction_band_eV": 0.03, "kind": "shallow donor"}]}, "ground_state": {"method": "r²SCAN", "program": "our DFT code", "energy_above_hull_meV_per_atom": 19, "magnetic_order": "none"}, "notes_on_the_results": {"notes": ["VASP then ran HSE06 on two of the defect's structures and on the perfect cell, with the atoms held. Those are the states that were stable in r²SCAN or might become so, and the hybrid hasn't tested any other charge. The valence-band top is the perfect cell's highest level, moved by r²SCAN's step from its k-point to the true top, and the gap of 2.8 eV is HSE06's by our DFT code. These values leave out spin–orbit coupling, which hardly changes the ground state's gap.", "As the Fermi level rises through the gap, the defect's charge goes from +1 to 0. (+1/0) is shallow: no deeper state of its electron was found, and a hydrogen-like model with a calculated band mass of 0.25 free-electron masses binds it by roughly 0.029 eV. No negative state was found to be stable in the gap.", "Counting from the valence-band top, the study from r²SCAN's energies, in the same gap, has (+1/0) shallow, about 0.029 eV from the conduction-band bottom by a hydrogen-like model.", "At a charge of +1, it has 6 O at 1.93 to 1.99 Å, where Zn had 6 O at 2.09 to 2.16 Å.", "In HSE06 some of the charge is in a band at a charge of 0, so that state is left out.", "At a charge of −1 the extra electrons spread widely from each of the search's usual starting structures that settled in PBEsol, whose conduction band lies too low. So four distorted starting structures were relaxed again at a k-point where that band lies 0.92 eV higher. None gave a settled structure with those electrons localised in the gap. A DX centre isn't ruled out.", "These further numbers aren't settled. A state at a charge of 0 isn't counted, since some of the charge is in a band. If it is counted, then by HSE06's own states, at +1 and 0, (+1/0) lies 0.74 eV inside the conduction band. The energy of so spread an electron depends on the cell. At its one k-point, the perfect crystal's lowest empty level lies 1.03 eV above the conduction-band bottom, and the electron gains up to 0.13 eV by exchange with itself.", "A shallow level's depth isn't the hybrid's own, since the model takes its mass and permittivity from the study in r²SCAN. HSE06 often makes so wide a gap too narrow, by a few tenths of an eV or, in the widest, by over 2 eV, so levels may lie further from one edge or both than is given, and one just inside the true gap may be missed.", "The remaining notes are on the crystal's structure and ground state.", "Learned potentials relaxed some other structures of this formula and put them higher, and DFT didn't calculate them, so one may still be lower."]}, "run_times": {"this_property": ["Our DFT code, r²SCAN single point (14 atoms, 4×4×4 k-mesh): 7 s on 4 vCPUs (AMD EPYC).", "Our DFT code, HSE06 single point (14 atoms, 4×4×4 k-mesh): 36 s on 16 vCPUs (AMD EPYC).", "Our DFT code, r²SCAN single point with band energies (14 atoms, 5×5×5 k-mesh, bands at 4 k-points): 9 s on 4 vCPUs (AMD EPYC).", "Our DFT code, r²SCAN DFPT Γ-point phonons, permittivity and Born charges with their ground state (14 atoms, 5×5×5 k-mesh, further k-points of its own for the field's response): 59 s on 16 vCPUs (AMD EPYC).", "pydefect, finite-size charge corrections, 10 runs: 2 to 3 s each on 4 vCPUs (AMD EPYC), summing to 23 s.", "Its runs, timed or not, include those on the perfect crystal, and the semilocal search for the defect's structures."]}}